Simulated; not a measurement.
{"formula": "CsRbMoSe4", "space_group": "P2_1/m", "property": "Bader charges", "method": {"name": "r²SCAN+rVV10, with Bader's analysis of the density", "program": "our DFT code", "known_error": "In our tests on over 100 crystals, our DFT code's and VASP's mean charges of an element differed by 0.01 e in the median, and by about 0.3 e at most, in perchlorates, where our DFT code's match a calculation with all the electrons."}, "notes": ["Sites are numbered by element in the order of the structure's list, and are given only where an element's atoms differ by 0.05 e or more.", "A Bader charge is not an oxidation state: in a salt it's usually smaller, and in an alloy it also counts how the atoms share the space.", "Our own script averages the atoms' charges, and gives any maximum of the density on a bond between two like atoms of a non-metal or metalloid to those atoms.", "The remaining notes are on the crystal's structure and ground state.", "The gap in r²SCAN+rVV10 is typically 20 to 30% too narrow, by our tests."], "values": {"mean_charges_e": {"Cs": 0.82, "Rb": 0.81, "Mo": 1.32, "Se": -0.74}, "charges_of_unlike_sites_e": {"Se1": -0.81, "Se2": -0.74, "Se3": -0.7}, "mean_basin_volumes_Å3": {"Cs": 38.1, "Rb": 27.7, "Mo": 16.4, "Se": 39.6}}, "structure": {"cell": {"a": 6.867, "b": 7.275, "c": 10.155, "beta": 108.59}, "sites": [["Cs", "2e", 0.2588, 0.25, 0.3872], ["Rb", "2e", 0.6908, 0.25, 0.9848], ["Mo", "2e", 0.117, 0.25, 0.773], ["Se", "2e", 0.1979, 0.25, 0.0143], ["Se", "2e", 0.7646, 0.25, 0.6668], ["Se", "4f", 0.2578, 0.5062, 0.7044]], "relaxed_in": "r²SCAN+rVV10", "starting_structure": "a calculated one from the Alexandria database"}, "ground_state": {"method": "r²SCAN+rVV10", "program": "our DFT code", "energy_above_hull_meV_per_atom": 3, "magnetic_order": "none"}, "run_times": {"this_property": ["Our DFT code, r²SCAN+rVV10 single point with Bader charges (14 atoms, 90 k-points): 27 s on 16 vCPUs (Intel Xeon)."]}}